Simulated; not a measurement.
{"formula": "Y4C2F", "space_group": "Imma", "property": "optical response and colour of a metal", "method": {"name": "r²SCAN", "program": "dft", "known_error": "In our tests on 21 metals, its reflectance near 633 nm missed the measured one by 4 percentage points in the median, but by 19 to 28 in copper, TiN and AuAl₂, and in an earlier test by 38 in VN."}, "notes": ["The spectrum is that of independent particles, without local fields or spin–orbit coupling. The free electrons' damping isn't calculated, but taken as 0.1 eV. The transitions between bands are smeared by 0.1 eV, and their lifetimes, which would smooth peaks and dips, are left out.", "A reflectance is a flat surface's at normal incidence, and the colour is that of its mirror reflection in daylight. They and ε are means over polarisations. The film is free-standing and has that mean ε, and the sunlight is AM1.5G. The sphere is far smaller than the wavelength, and a value for a range is a mean over photon energy.", "The lowest plasmon is taken as the first energy at which ε₁ rises through zero with an ε₂ under 2, or under 5 if that zero is sharp. The strongest peak of energy loss can lie far higher. Over 8 eV ε₁ often grazes zero, so the plasmon can be many eV wide, and another zero could have counted. Its energy hasn't been tested against measurement."], "structure": {"cell": {"a": 7.212, "b": 7.282, "c": 10.117}, "sites": [["Y", "8h", 0, 0.0171, 0.2433], ["Y", "8i", 0.2299, 0.25, 0.0064], ["C", "4a", 0, 0, 0], ["C", "4c", 0.25, 0.25, 0.25], ["F", "4b", 0, 0, 0.5]], "relaxed_in": "r²SCAN", "starting_structure": "a calculated one from the Alexandria database"}, "values": {"unscreened_plasma_energy_of_free_electrons_eV": 2.86, "least_unscreened_plasma_energy_over_polarisations_eV": 2.56, "polarisation_of_plasmon_and_onset": "along a", "lowest_plasmon_eV": 12.63, "interband_onset_eV": null, "reflectance_percent": {"450 nm": 28, "550 nm": 30, "633 nm": 31, "650 nm": 32}, "permittivity_at_633_nm": {"ε1": 3.9, "ε2": 7.7}, "interband_ε2": {"0.5 eV": 7.1, "0.75 eV": 8.6, "1 eV": 10, "1.25 eV": 8.3, "1.5 eV": 5.8, "2 eV": 7.3, "3 eV": 5.7, "5 eV": 5.2}, "colour_CIELAB": {"L*": 61, "a*": 1, "b*": 3, "C*": 3}, "sunlight_absorbed_by_an_opaque_piece_percent": 66, "daylight_through_a_10_nm_film_percent": 52, "width_of_hyperbolic_range_eV": 0.0, "absorption_of_a_small_sphere_in_water_um2_per_um3": {"400 to 700 nm": 17, "700 to 1350 nm": 10}, "mean_interband_ε2_from_800_to_2500_nm": 8.3}, "ground_state": {"method": "r²SCAN", "program": "dft", "energy_above_hull_meV_per_atom": 39, "magnetic_order": "none"}, "notes_on_the_results": {"notes": ["The free electrons' plasma energy is 2.86 eV (3.3 along a, 2.6 along b and 2.6 along c). The plasmon is given for light polarised along a, where the crystal conducts best. That polarisation's ε₁ first rises through zero at 1.41 eV, but with an ε₂ of 4.8 that is too damped to count as a plasmon. With such a loss a zero counts only if its width is under a fifth of its energy, and this one's width is 0.75 eV. The lowest zero that is sharp, or has little loss, is the plasmon at 12.63 eV.", "Up to 8 eV, the mean ε₂ of the transitions between bands has local peaks of 10 at 1.0 eV, 8.2 at 1.8 eV, 7.4 at 4.1 eV and 6.6 at 6.3 eV. For light polarised along a, the ε₂ of the transitions between bands is already over 1 at 0.3 eV, the lowest energy that is looked at, so no onset is given. A clear window, in which it stays under 1 just above the plasmon, is looked for only where the plasmon lies under 5 eV.", "At 633 nm, by axis, ε is 4.2 + 5.5i along a, 4.3 + 8.2i along b and 3.1 + 9.4i along c. Depending on the polarisation, it reflects 25% along a, 33% along b and 36% along c, a contrast of 11 points.", "Between 0.5 and 5 eV, a small sphere of it in water absorbs with its most prominent peak at 1.40 eV, where its cross-section for each volume is 14 μm² per μm³ and ε is −0.12 + 4.9i for the polarisation that absorbs most. By 5 eV that cross-section has risen further, to 48. The sphere's plasmon needs ε₁ near −3.5 and a small ε₂.", "From 0.63 eV to 1.40 eV, ε₁ is negative for one polarisation and positive for another, and that is the widest of several such stretches. But to count as hyperbolic it has to be larger in size than ε₂ in both, and no such range is 0.05 eV wide. Within that stretch it comes nearest at 0.76 eV, where ε is −10 + 8.3i along a, 6.4 + 10i along b and 1.5 + 13i along c."]}, "run_times": {"this_property": ["r²SCAN single point with independent-particle optics (14 atoms, 6×6×6 k-mesh, 178 bands, k·p interpolation between the k-points): 1.7 min on 4 vCPUs (AMD EPYC)."]}}